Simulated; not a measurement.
{"formula": "AgScP2O7", "space_group": "C2", "property": "lattice thermal conductivity", "of": {"temperature_K": 600}, "method": {"name": "the phonons' Boltzmann equation with three-phonon, four-phonon and isotope scattering, and wave-like tunnelling between branches, on forces from r²SCAN", "program": "The DFT code, phono3py 4.13 and FourPhonon 1.3, with our own scripts for the force constants", "known_error": "In our test of r²SCAN near 300 K on 7 crystals with such strongly damped phonons, it was typically a factor of 1.4 from the measured value, and mostly too low."}, "notes": ["The crystal is taken as perfectly ordered, and any mixing of its elements on one kind of site, as in a solid solution, would usually lower the conductivity, and greatly if their masses differ widely.", "The conductivity is a mean over directions, for the perfect lattice as it is at 0 K, whether or not that survives to this temperature.", "The force constants were fitted to the forces in 142 randomly displaced supercells, with Born charges found by perturbation theory with r²SCAN.", "The strongest bonds set the cubic forces' share, which says little of a loosely held atom.", "The carriers' medians are weighted by the heat that each mode carries, and that of the free path needn't be the product of the other two. These medians follow whichever modes still carry the heat, so more scattering can raise them.", "Branches are counted from the lowest at each wavevector.", "The phonons' mesh has 770 wavevectors, and a listed mode's share of the heat is that of all its equivalent wavevectors together. The modes nearest Γ also stand for the longer waves that the mesh misses, so their shares, and those of the lowest frequencies, depend on the mesh. The four-phonon rates are sampled at random, so the lifetime and share of a mode that is scattered mostly that way can be far off.", "Tunnelling between branches is in the conductivity, and is left out of the shares of the heat and of the medians.", "Wavevectors q are in the reciprocal axes of the conventional cell. After ≡ comes the shortest equivalent one.", "The remaining notes are on the crystal's structure and ground state.", "r²SCAN puts Cu's and Ag's filled d levels too high, so such a compound's gap is typically 0.8 to 1.5 eV too narrow, and can close."], "caution": "Some of these results are doubtful; see the notes after them.", "structure": {"cell": {"a": 6.813, "b": 8.518, "c": 4.669, "beta": 100.95}, "sites": [["Ag", "2a", 0, 0, 0], ["Sc", "2a", 0, 0.6177, 0], ["P", "4c", 0.2007, 0.2852, 0.417], ["O", "2b", 0, 0.212, 0.5], ["O", "4c", 0.1481, 0.7913, 0.2994], ["O", "4c", 0.1498, 0.443, 0.2728], ["O", "4c", 0.2385, 0.6635, 0.7899]], "relaxed_in": "r²SCAN", "starting_structure": "a calculated one from the Open Quantum Materials Database"}, "values": {"conductivity_W_per_m_K": 1.6, "conductivity_by_axis_W_per_m_K": {"a": 1.7, "b": 1.2, "c": 1.8}, "principal_conductivities_W_per_m_K": [1.2, 1.6, 1.9], "isotopically_pure_conductivity_W_per_m_K": 1.6, "conductivity_in_100_nm_grains_W_per_m_K": 1.6, "conductivity_by_axis_within_one_100_nm_grain_W_per_m_K": {"a": 1.6, "b": 1.2, "c": 1.8}, "frequency_below_which_heat_is_carried_in_100_nm_grains_cm-1": {"50%": 123, "90%": 522}, "percent_of_heat_by_the_lowest_three_branches_in_100_nm_grains": 34, "lattice_thermal_diffusivity_mm2_per_s": 0.54, "isochoric_heat_capacity_MJ_per_m3_K": 2.97, "heat_carriers": {"median_free_path_nm": 1.5, "median_speed_km_per_s": 2.5, "median_lifetime_ps": 0.59, "percent_of_heat_capacity_that_carries_half_the_heat": 5.1}, "frequency_below_which_heat_is_carried_cm-1": {"50%": 119, "90%": 519}, "percent_of_heat_by_frequency_cm-1": {"0 to 200": 67, "200 to 400": 17, "400 to 600": 9, "600 to 800": 0, "800 to 1000": 2, "1000 to 1200": 5}, "percent_of_heat_by_branch": {"1": 1, "2": 20, "3": 14, "4": 13, "5": 5, "6": 4, "7 to 33": 42}, "modes_that_carry_the_most_heat": [{"branch": 4, "at": "q = (0, 1/5, 0)", "equivalent_wavevectors": 2, "frequency_cm-1": 49, "speed_km_per_s": 5.7, "lifetime_ps": 3.2, "percent_of_heat": 1.7}, {"branch": 2, "at": "q = (1/7, 1/5, 0)", "equivalent_wavevectors": 4, "frequency_cm-1": 32, "speed_km_per_s": 3.3, "lifetime_ps": 5.4, "percent_of_heat": 1.5}, {"branch": 2, "at": "q = (0, 0, 1/11)", "equivalent_wavevectors": 2, "frequency_cm-1": 26, "speed_km_per_s": 3.6, "lifetime_ps": 7.5, "percent_of_heat": 1.2}, {"branch": 3, "at": "q = (1/7, 1/5, −1/11)", "equivalent_wavevectors": 4, "frequency_cm-1": 51, "speed_km_per_s": 4.3, "lifetime_ps": 2.6, "percent_of_heat": 1.2}, {"branch": 4, "at": "q = (1/7, 0, 0)", "equivalent_wavevectors": 2, "frequency_cm-1": 57, "speed_km_per_s": 6.9, "lifetime_ps": 1.7, "percent_of_heat": 1.2}, {"branch": 4, "at": "q = (1/7, 1/5, 0)", "equivalent_wavevectors": 4, "frequency_cm-1": 67, "speed_km_per_s": 5.1, "lifetime_ps": 1.5, "percent_of_heat": 1.0}, {"branch": 4, "at": "q = (0, 1/5, 1/11)", "equivalent_wavevectors": 4, "frequency_cm-1": 73, "speed_km_per_s": 5.3, "lifetime_ps": 1.4, "percent_of_heat": 1.0}, {"branch": 2, "at": "q = (0, 1/5, 1/11)", "equivalent_wavevectors": 4, "frequency_cm-1": 31, "speed_km_per_s": 2.6, "lifetime_ps": 4.9, "percent_of_heat": 0.9}], "heat_capacity_weighted_anharmonic_linewidth_percent_of_frequency": 6.6, "that_linewidth_without_four_phonon_scattering_percent": 4.0, "cubic_forces_at_classical_thermal_displacements_percent_of_harmonic": 19, "four_phonon_percent_of_heat_carrying_phonons_scattering": 30, "tunnelling_percent_of_conductivity": 37}, "ground_state": {"method": "r²SCAN", "program": "dft", "energy_above_hull_meV_per_atom": 15, "magnetic_order": "none"}, "notes_on_the_results": {"notes": ["The direction of the lowest principal value lies along b.", "The conductivity would be 39% higher without four-phonon scattering, and unchanged in the relaxation-time approximation.", "Our own correction for the longest sound waves, which phono3py's mesh samples poorly, gives 4% of the conductivity.", "The grains' walls are taken to scatter every phonon. The conductivity in grains includes 0.60 W/(m K) of tunnelling, which was calculated again with the walls' scattering added to the modes' widths. The values by axis within one grain include tunnelling.", "Tunnelling isn't calculated again for the mean values without four-phonon scattering and with one isotope of each element, but is held at 0.60 W/(m K).", "By the fitted force constants, the lowest optical mode at Γ is 35 cm⁻¹, with 66% of its kinetic energy on Ag and 19% on O; and the lowest mode of the waves that double the cell, at the zone-boundary point q = (1, 0, 0) ≡ (0, 1, 0), is 28 cm⁻¹, with 94% of its kinetic energy on Ag. Under 40 cm⁻¹ the fit can be off by tens of cm⁻¹, and can hide a weak instability. A mode can be low because its atoms are heavy, so these shares needn't show which atom is held most loosely.", "At 600 K its phonons are strongly damped. Heat then also shifts their frequencies, which is left out, and can change the value by a third or more.", "A separate calculation of its harmonic spectrum, by frozen waves, found no imaginary mode at its own wavevectors.", "The remaining notes are on the crystal's structure and ground state.", "The crystal lies 15 meV per atom above another structure of this formula, one built by analogy with a form of AgInP₂O₇, in space group P2_1/c."]}, "run_times": {"this_property": ["Drawing of randomly displaced supercells: 2 s on 4 vCPUs (AMD EPYC).", "r²SCAN single point, 54 runs: from 8 s (55 atoms, 2×2×2 k-mesh) to 21 s (55 atoms, 9 k-points) on 16 vCPUs (Intel Xeon), summing to 11 min.", "r²SCAN single point, 92 runs: from 6 s (44 atoms, 4 k-points) to 20 s (44 atoms, 2×2×2 k-mesh) on 4 vCPUs (AMD EPYC), summing to 16 min.", "r²SCAN DFPT permittivity and Born charges with their ground state (11 atoms, 75 k-points, further k-points of its own for the field's response): 16 s on 16 vCPUs (Intel Xeon).", "phono3py and FourPhonon, phonon Boltzmann transport with three-phonon scattering and randomly sampled four-phonon processes, after a fit of force constants to given forces (11 atoms, 770 three-phonon q-points): 9.4 min on 16 vCPUs (Intel Xeon).", "Together these used 6.6 vCPU-hours."]}}